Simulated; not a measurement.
{"formula": "Ge3Si2O(PO4)6", "space_group": "P-31c", "property": "vacancy", "of": {"defect": "Ge vacancy", "charge": 0}, "method": {"name": "r²SCAN supercell, relaxed in a fixed cell", "program": "dft", "known_error": "In 25 pure metals the vacancy's energy was 0.3 eV from the measured one on average and up to 1.1 eV off, and five vacancies other than O's in compounds with a gap were 0.2 to 1.1 eV too low; no alloy or metallic compound was checked, and of magnetic compounds only two oxides, whose O vacancies were 0.3 and 0.9 eV too high."}, "notes": ["Only the neutral defect was calculated, though in a crystal with a gap a charged one may cost less.", "An element's sites are numbered in the order in which the structure lists them.", "The remaining notes are on the crystal's structure and ground state.", "The gap in r²SCAN is typically 20 to 30% too narrow, by our tests."], "caution": "Some of these results are doubtful; see the notes after them.", "values": {"formation_energy_with_its_atom_put_in_its_element_eV": null, "element_as": null, "change_of_net_moment_muB": null}, "structure": {"cell": {"a": 7.98, "c": 16.496}, "sites": [["Ge", "2c", "1/3", "2/3", 0.25], ["Ge", "4f", "1/3", "2/3", 0.5241], ["Si", "4e", 0, 0, 0.1531], ["P", "12i", 0.0475, 0.3855, 0.3922], ["O", "2a", 0, 0, 0.25], ["O", "12i", 0.0463, 0.207, 0.8828], ["O", "12i", 0.1155, 0.5405, 0.9105], ["O", "12i", 0.1373, 0.4717, 0.311], ["O", "12i", 0.1988, 0.4445, 0.4592]], "relaxed_in": "r²SCAN", "starting_structure": "a measured one from the Crystallography Open Database"}, "ground_state": {"method": "r²SCAN", "program": "dft", "energy_above_hull_meV_per_atom": 0, "magnetic_order": "none"}, "notes_on_the_results": {"notes": ["Those differ slightly, which adds to the error of any difference between the runs, and can by itself fail a check.", "Its energy isn't settled. Of the 178 atoms over 5.1 Å away, it moves 4 by more than the 0.5 Å that is allowed. The largest such move is O's 0.76 Å, so the supercell may be too small for it, or the crystal unstable. In a supercell of 216 atoms that repeats every 13.8 Å, the calculation gave 12.71 eV for the vacancy on Ge2, against Ge (space group Fd-3m). A lone vacancy's energy in this crystal may be very different, so nothing here counts as a value. A learned potential (PET-OMat) gave DFT its first guess. 15 further starting structures for DFT had a new bond or two between the vacancy's anions, or one anion moved into the empty site. One of the second kind gave the lowest form."]}, "run_times": {"this_property": ["Choice of a supercell: 1 s on 16 vCPUs (AMD EPYC).", "The learned potential PET-OMat, relaxations of a supercell with a vacancy (215 atoms, 2 defect positions): 9.3 min on 16 vCPUs (AMD EPYC).", "r²SCAN relaxation in a fixed cell, 36 runs (9 k-points): from 1.9 min (215 atoms, 6 steps) to 31 min (215 atoms, spin-polarised, 14 steps) on 16 vCPUs (Intel Xeon), summing to 7.6 h.", "r²SCAN single point, 57 runs: from 37 s (72 atoms, 27 k-points) to 25 min (215 atoms, 9 k-points, spin-polarised) on 16 vCPUs, summing to 6.4 h.", "r²SCAN single point, with its SCF unconverged, 4 runs (215 atoms, 9 k-points, spin-polarised): 2.6 to 3.1 h each on 16 vCPUs (Intel Xeon), summing to 11 h.", "r²SCAN single point, 4 runs (215 atoms, 9 k-points, spin-polarised): 2.4 to 4.6 h each on 32 vCPUs (Intel Xeon), summing to 12 h.", "r²SCAN single point, 7 runs (215 atoms, 9 k-points, spin-polarised): 54 min to 1.8 h each on 16 vCPUs (Intel Xeon), summing to 8.7 h.", "Together these used 931 vCPU-hours.", "Its runs, timed or not, include those on the perfect crystal, but not any shared ones behind its element's energy."]}}